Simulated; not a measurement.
{"series": "Core levels after a step on several surfaces: first WF₆ binds at X–H and loses F as HF; and in this step the grafted group loses F as HF to another X–H", "what_changes": "the surface", "about": "These values are gathered from the members' own records, and the series may have further members that aren't given here. A pair of members is compared in the methods that have both. The methods disagree on it if two put it in opposite orders, each by more than any stated margin, and it's otherwise too close to tell if one is within that margin. Signs are counted likewise. A percentage is null where the mean size is within the margin. Agreement between methods doesn't show that they're right.", "quantities": [{"quantity": "W 4f7/2 binding energy from the clean face's vacuum level, in eV", "methods_and_checks": ["Plane-wave PAW DFT in VASP 6.6.1, as the difference of total energies with and without a core hole, corrected on a surface for the hole's periodic images. Each functional takes the same structure, which r²SCAN+rVV10 in our DFT code relaxed, mostly from a learned potential's proposal. Each element's binding energies are tied to one measured line, so the functionals' agreement on their size shows little, and it's their changes between members that test them. The runs have a frozen core, and on our test molecules r²SCAN's 2p shifts of Al, Si, P and S were on average 6 to 7% larger than all-electron PySCF's, by up to 0.6 eV, and some metals' were off by as large a share or more. A small shift whose initial- and final-state parts nearly cancel can be off by a larger one. A member with unlike atoms of an element gives the sort that its note names. Unless the quantity names an element, that atom can be of another element from one member to the next, as the one that binds comes first. Outside metals each face has its own zero, its vacuum level, so a change of binding energy between faces includes that of their potentials, and spectra wouldn't show it as it stands. Members can differ in their site and coverage, and their own records have the known errors."], "members": [{"member": "amorphous InGaZnO₄ with 6.9 OH per nm²", "note": "4f7/2 of W in F4W, bonded to 4 F, and to 2 O of the surface; its own record has a doubt; its sort is unchecked against measurements. Its energy was slow to settle, probably as electrons drifted into a level that the hole pulls down, so every functional's value may include some or all of that transfer. Its values, but for PBEsol's, are from a second start, which stops sooner, with less transfer of electrons, and where a transfer is real the first may be the better.", "r²SCAN": 41.73, "HSE06": 42.28, "PBEsol": 41.03}, {"member": "amorphous SiO₂ with 4.1 OH per nm²", "note": "4f7/2 of W in F4W, bonded to 4 F, and to 2 O of the surface; its own record has a doubt; its sort is unchecked against measurements. Its energy was slow to settle, probably as electrons drifted into a level that the hole pulls down, so every functional's value may include some or all of that transfer.", "r²SCAN": 43.52, "HSE06": 44.13, "PBEsol": 42.87}, {"member": "hydroxylated α-Al₂O₃(0001), with 15.3 bridging OH per nm²", "note": "4f7/2 of W in F4W, bonded to 4 F, and to 3 O of the surface; its own record has a doubt; its sort is unchecked against measurements. Its energy was slow to settle, probably as electrons drifted into a level that the hole pulls down, so every functional's value may include some or all of that transfer.", "r²SCAN": 40.69, "HSE06": 41.22, "PBEsol": 40.15}, {"member": "α-cristobalite SiO₂(101) with 4.9 single silanols per nm²", "note": "4f7/2 of W in F4W, bonded to 4 F, and to 2 O of the surface; its own record has a doubt; its sort is unchecked against measurements. Its energy was slow to settle, probably as electrons drifted into a level that the hole pulls down, so every functional's value may include some or all of that transfer.", "r²SCAN": 43.54, "HSE06": 44.15, "PBEsol": 42.9}], "agreement": {"margin": 0.1, "all methods": {"on_each_member's_sign": {"agree": 4, "disagree": 0}, "on_each_pair's_order": {"agree": 5, "disagree": 0, "too_close_to_tell": 1}}, "HSE06 against r²SCAN": {"on_each_member's_sign": {"agree": 4, "disagree": 0}, "on_each_pair's_order": {"agree": 5, "disagree": 0, "too_close_to_tell": 1}, "mean_difference": 0.575, "mean_absolute_difference_as_percent_of_the_mean_size": 1.4, "mean_absolute_difference_in_changes_between_members_as_percent_of_their_mean_size": 2.9}, "PBEsol against r²SCAN": {"on_each_member's_sign": {"agree": 4, "disagree": 0}, "on_each_pair's_order": {"agree": 5, "disagree": 0, "too_close_to_tell": 1}, "mean_difference": -0.633, "mean_absolute_difference_as_percent_of_the_mean_size": 1.5, "mean_absolute_difference_in_changes_between_members_as_percent_of_their_mean_size": 4.7}}}, {"quantity": "F 1s binding energy from the clean face's vacuum level, in eV", "methods_and_checks": ["Plane-wave PAW DFT in VASP 6.6.1, as the difference of total energies with and without a core hole, corrected on a surface for the hole's periodic images. Each functional takes the same structure, which r²SCAN+rVV10 in our DFT code relaxed, mostly from a learned potential's proposal. Each element's binding energies are tied to one measured line, so the functionals' agreement on their size shows little, and it's their changes between members that test them. The runs have a frozen core, and on our test molecules r²SCAN's 2p shifts of Al, Si, P and S were on average 6 to 7% larger than all-electron PySCF's, by up to 0.6 eV, and some metals' were off by as large a share or more. A small shift whose initial- and final-state parts nearly cancel can be off by a larger one. A member with unlike atoms of an element gives the sort that its note names. Unless the quantity names an element, that atom can be of another element from one member to the next, as the one that binds comes first. Outside metals each face has its own zero, its vacuum level, so a change of binding energy between faces includes that of their potentials, and spectra wouldn't show it as it stands. Members can differ in their site and coverage, and their own records have the known errors."], "members": [{"member": "amorphous InGaZnO₄ with 6.9 OH per nm²", "note": "1s of F in F4W, bonded to W; the mean of 3 at 689.93 and 1 at 690.57 in r²SCAN; its own record has a doubt; its sort is unchecked against measurements. At least one line's energy was slow to settle, probably as electrons drifted into a level that the hole pulls down, so every functional's value may include some or all of that transfer.", "r²SCAN": 690.09, "HSE06": 690.17, "PBEsol": 690.01}, {"member": "amorphous SiO₂ with 4.1 OH per nm²", "note": "1s of F in F4W, bonded to W; its sort is unchecked against measurements", "r²SCAN": 691.51, "HSE06": 691.54, "PBEsol": 691.39}, {"member": "hydroxylated α-Al₂O₃(0001), with 15.3 bridging OH per nm²", "note": "1s of F in F4W, bonded to W; its sort is unchecked against measurements", "r²SCAN": 688.84, "HSE06": 688.85, "PBEsol": 688.82}, {"member": "α-cristobalite SiO₂(101) with 4.9 single silanols per nm²", "note": "1s of F in F4W, bonded to W; the mean of 2 at 691.43 and 2 at 691.90 in r²SCAN; its own record has a doubt; its sort is unchecked against measurements. At least one line's energy was slow to settle, probably as electrons drifted into a level that the hole pulls down, so every functional's value may include some or all of that transfer.", "r²SCAN": 691.67, "HSE06": 691.72, "PBEsol": 691.59}], "agreement": {"margin": 0.1, "all methods": {"on_each_member's_sign": {"agree": 4, "disagree": 0}, "on_each_pair's_order": {"agree": 6, "disagree": 0}}, "HSE06 against r²SCAN": {"on_each_member's_sign": {"agree": 4, "disagree": 0}, "on_each_pair's_order": {"agree": 6, "disagree": 0}, "mean_difference": 0.0425, "mean_absolute_difference_as_percent_of_the_mean_size": 0.0, "mean_absolute_difference_in_changes_between_members_as_percent_of_their_mean_size": 2.3}, "PBEsol against r²SCAN": {"on_each_member's_sign": {"agree": 4, "disagree": 0}, "on_each_pair's_order": {"agree": 6, "disagree": 0}, "mean_difference": -0.075, "mean_absolute_difference_as_percent_of_the_mean_size": 0.0, "mean_absolute_difference_in_changes_between_members_as_percent_of_their_mean_size": 3.0}}}, {"quantity": "shift from the substrate's own line, of a surface atom that the species has changed, in eV", "methods_and_checks": ["Plane-wave PAW DFT in VASP 6.6.1, as the difference of total energies with and without a core hole, corrected on a surface for the hole's periodic images. Each functional takes the same structure, which r²SCAN+rVV10 in our DFT code relaxed, mostly from a learned potential's proposal. Each element's binding energies are tied to one measured line, so the functionals' agreement on their size shows little, and it's their changes between members that test them. The runs have a frozen core, and on our test molecules r²SCAN's 2p shifts of Al, Si, P and S were on average 6 to 7% larger than all-electron PySCF's, by up to 0.6 eV, and some metals' were off by as large a share or more. A small shift whose initial- and final-state parts nearly cancel can be off by a larger one. A member with unlike atoms of an element gives the sort that its note names. Unless the quantity names an element, that atom can be of another element from one member to the next, as the one that binds comes first. Outside metals each face has its own zero, its vacuum level, so a change of binding energy between faces includes that of their potentials, and spectra wouldn't show it as it stands. Members can differ in their site and coverage, and their own records have the known errors."], "members": [{"member": "amorphous InGaZnO₄ with 6.9 OH per nm²", "note": "1s of surface O bonded to Ga, and to W of the species; its sort is unchecked against measurements", "r²SCAN": 2.09, "HSE06": 2.24, "PBEsol": 1.95}, {"member": "amorphous SiO₂ with 4.1 OH per nm²", "note": "1s of surface O bonded to Si, and to W of the species; its sort is unchecked against measurements", "r²SCAN": -0.06, "HSE06": 0.05, "PBEsol": -0.06}, {"member": "hydroxylated α-Al₂O₃(0001), with 15.3 bridging OH per nm²", "note": "1s of surface O bonded to 2 Al, and to W of the species; its sort is unchecked against measurements", "r²SCAN": 0.49, "HSE06": 0.58, "PBEsol": 0.47}, {"member": "α-cristobalite SiO₂(101) with 4.9 single silanols per nm²", "note": "1s of surface O bonded to Si, and to W of the species; its sort is unchecked against measurements", "r²SCAN": 0.32, "HSE06": 0.41, "PBEsol": 0.32}], "agreement": {"margin": 0.1, "all methods": {"on_each_member's_sign": {"agree": 3, "disagree": 0, "too_close_to_tell": 1}, "on_each_pair's_order": {"agree": 6, "disagree": 0}}, "HSE06 against r²SCAN": {"on_each_member's_sign": {"agree": 3, "disagree": 0, "too_close_to_tell": 1}, "on_each_pair's_order": {"agree": 6, "disagree": 0}, "mean_difference": 0.11, "mean_absolute_difference_as_percent_of_the_mean_size": 14.9, "mean_absolute_difference_in_changes_between_members_as_percent_of_their_mean_size": 3.0}, "PBEsol against r²SCAN": {"on_each_member's_sign": {"agree": 3, "disagree": 0, "too_close_to_tell": 1}, "on_each_pair's_order": {"agree": 6, "disagree": 0}, "mean_difference": -0.04, "mean_absolute_difference_as_percent_of_the_mean_size": 5.4, "mean_absolute_difference_in_changes_between_members_as_percent_of_their_mean_size": 6.6}}}]}